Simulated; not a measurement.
{"formula": "Ge2VBr6", "space_group": "C2/m", "property": "relaxed structure and formation energy", "method": {"name": "r²SCAN+U+rVV10 (U = 1 eV on V)", "program": "dft", "known_error": "On oxides and halides with a U in our tests, it missed measured formation enthalpies by 0.03 eV per atom and volumes by 2% on average. Its competing phases and elements may have used any of our builds. Put on one zero, their energies agreed within 0.13 meV per atom in nine of ten, but about one magnetic run in fifty ended in another state."}, "notes": ["A learned potential took the relaxation's first steps, and DFT finished it. No distortion of lower symmetry was looked for, except any that an order of spins or orbitals brings, so the crystal may be unstable against one.", "The hull is built from a list of measured and predicted phases of these elements, in the same method. Most of those were relaxed by a learned potential and then loosely by DFT, which in a few left the potential's cell as it was.", "The energies of the metals with a U, and of O₂, F₂ and Cl₂, each have a shift that is fitted to measured formation enthalpies.", "A label such as Br1 counts that element's sites, in the structure's order.", "Our list of phases has no other structure of this formula, so none was compared.", "In our tests on five chlorides and bromides, the gap in r²SCAN with a U was up to 1.5 eV too narrow.", "r²SCAN+U+rVV10 can choose the wrong magnetic order, or give one to a crystal that really has none."], "caution": "Some of these results are doubtful; see the notes after them.", "structure": {"cell": {"a": 16.924, "b": 3.919, "c": 7.811, "beta": 101.68}, "sites": [["Ge", "4i", 0.334, 0, 0.6718], ["V", "2a", 0, 0, 0], ["Br", "4i", 0.1596, 0, 0.0664], ["Br", "4i", 0.1587, 0, 0.5764], ["Br", "4i", 0.499, 0, 0.7663]], "relaxed_in": "r²SCAN+U+rVV10 (U = 1 eV on V)", "before_relaxation": {"source": "a calculated one from the Alexandria database", "space_group": "C2/m", "cell": {"a": 17.819, "b": 3.973, "c": 8.387, "beta": 105.91}, "sites": [["Ge", "4i", 0.3344, 0, 0.6704], ["V", "2a", 0, 0, 0], ["Br", "4i", 0.1539, 0, 0.0814], ["Br", "4i", 0.1634, 0, 0.5656], ["Br", "4i", 0.4964, 0, 0.7851]]}}, "values": {"formation_energy_eV_per_atom": -0.762, "energy_above_hull_meV_per_atom": 17, "band_gap_eV": 2.03, "gap_is_direct": true, "least_direct_gap_eV": 2.03, "density_g_per_cm3": 4.42, "volume_Å3_per_atom": 28.19, "magnetic_order": "ferromagnetic", "kind_of_order_is_decided_in_this_method": false, "net_moment_μB_per_formula_unit": 3.0, "dimensions_of_bonding": 2, "is_polar": false, "nearest_neighbours_Å": {"V–Br": 2.65, "Ge–Br": 2.74}, "neighbours": {"Ge": "6 Br at 2.74 to 2.91 Å [GeBr₆ octahedron, angles 85 to 94°]", "V": "6 Br (2 at 2.65 and 4 at 2.68 Å) [VBr₆ octahedron, angles 86 to 94°]", "Br1": "1 V at 2.65 Å and 2 Ge at 2.82 Å", "Br2": "3 Ge (2 at 2.78 and 1 at 2.91 Å)", "Br3": "2 V at 2.68 Å and 1 Ge at 2.74 Å"}, "shortest_distances_of_other_pairs_Å": {"Ge–Ge": 3.92, "V–V": 3.92, "Ge–V": 3.92}, "lowest_mixture_of_other_formulas": [{"formula": "GeBr2", "space_group": "P2_1/c", "share_of_atoms": 0.667, "formation_energy_eV_per_atom": -0.563, "structure_is_from": "the Materials Project"}, {"formula": "VBr2", "space_group": "P-3m1", "share_of_atoms": 0.333, "formation_energy_eV_per_atom": -1.209, "structure_is_from": "the Materials Project"}], "energy_above_that_mixture_meV_per_atom": 17}, "notes_on_the_results": {"notes": ["Another state ties with parallel spins, which are shown by convention.", "The lowest orders that were compared lie within 1 meV per magnetic atom of each other, so in this method the crystal would order only below about 10 K, if at all, unless other pairs of spins couple more strongly.", "Through its 6 Br, Ge shares edges with 4 Ge and 2 V. Through its 6 Br, V shares edges with 4 Ge and 2 V.", "The strongest bonds, judged by their lengths, form layers, and the shortest contact between those is Br–Br at 3.82 Å.", "The formation energy is relative to diamond Ge, V's fitted energy and solid Br₂.", "The magnetic order is undecided, since the lowest states are too close to rank with confidence.", "The gap depends on the order: in r²SCAN+U+rVV10 and on the same k-points, another state, with opposed spins and no net moment, has a gap that is 0.32 eV wider.", "Occupations of the d shells' natural orbitals, out of 1 for each spin, with U = 1 eV on V: V, majority 0.99 × 3, 0.17, 0.16 and minority 0.13, 0.12, 0.03 × 3.", "The band gap is direct, at the zone-boundary point k = (1, 0, −0.5). Both edges of the gap belong to the majority spin. Here k is in the reciprocal axes of the conventional cell."]}, "run_times": {"relaxation_and_ground_state": ["The learned potential PET-OMat, first guess at the structure, which DFT may not use (9 atoms): 12 s on 4 vCPUs (AMD EPYC).", "r²SCAN+U+rVV10 single point, 10 runs: from 7 s (9 atoms, 24 k-points, light settings) to 18 s (9 atoms, 36 k-points, spin-polarised) on 4 vCPUs (Intel Xeon), summing to 2.3 min.", "r²SCAN+U+rVV10 single point, 9 runs (spin-polarised, light settings): from 3 s (18 atoms, 18 k-points) to 15 s (36 atoms, 12 k-points) on 16 vCPUs, summing to 87 s.", "r²SCAN+U+rVV10 relaxation, 6 runs (spin-polarised): from 6 s (9 atoms, 36 k-points, 2 steps) to 67 s (18 atoms, 96 k-points, 5 steps) on 16 vCPUs (Intel Xeon), summing to 2.6 min.", "r²SCAN+U+rVV10 single point with band energies, 3 runs (9 atoms, 192 k-points, spin-polarised): from 19 s (bands at 18 k-points) to 22 s (bands at 89 k-points) on 16 vCPUs (Intel Xeon), summing to 62 s.", "Together these used 92 vCPU-minutes."]}}